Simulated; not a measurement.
{"formula": "Y3Cu2Au", "space_group": "P4/mmm", "property": "plasma frequency and Fermi velocity", "method": {"name": "r²SCAN", "program": "The DFT code and BoltzTraP2 26.3.1", "known_error": "In our tests on 28 metals, its plasma frequencies missed the measured ones by 13% in the median and were mostly too high, most of all in the magnets Fe and FeSn, at 1.7 and 2.6 times the measured."}, "notes": ["BoltzTraP2 interpolated the bands from 371 irreducible k-points. The sums over the Fermi surface are at 300 K, without spin–orbit coupling. The plasma frequency is Drude's, unscreened. All electrons are taken to have one mean free path λ, which isn't calculated. Correlations that make electrons heavier are left out."], "structure": {"cell": {"a": 3.509, "c": 10.509}, "sites": [["Y", "1a", 0, 0, 0], ["Y", "2g", 0, 0, 0.3269], ["Cu", "2h", 0.5, 0.5, 0.1618], ["Au", "1d", 0.5, 0.5, 0.5]], "relaxed_in": "r²SCAN", "starting_structure": "a calculated one from the Alexandria database"}, "values": {"plasma_frequency_eV": 4.96, "rms_fermi_velocity_1e5_m_per_s": 6.13, "resistivity_times_mean_free_path_1e-16_ohm_m2": 12.5, "lowest_plasma_frequency_eV": 4.62, "highest_plasma_frequency_eV": 5.13, "resistivity_times_mean_free_path_along_best_axis_1e-16_ohm_m2": 11.5, "resistivity_times_mean_free_path_along_worst_axis_1e-16_ohm_m2": 15.2}, "ground_state": {"method": "r²SCAN", "program": "dft", "energy_above_hull_meV_per_atom": 29, "magnetic_order": "none"}, "notes_on_the_results": {"notes": ["The plasma frequency is 5.13 eV in the ab plane and 4.62 along c, with a root mean square of 4.96. On their own k-mesh, these sums have 0.54 states per eV and atom at the Fermi level.", "The resistivity times λ is 11.5 × 10⁻¹⁶ Ω m² in the ab plane and 15.2 along c, with a harmonic mean of 12.5."]}, "run_times": {"this_property": ["r²SCAN single point with band energies, 2 runs (6 atoms, 384 k-points): 12 s (bands at 72 k-points) and 13 s (bands at 164 k-points) on 4 vCPUs (AMD EPYC).", "r²SCAN single point with band energies, 3 runs (6 atoms, 384 k-points): from 8 s (bands at 320 k-points) to 9 s (bands at 371 k-points) on 16 vCPUs (AMD EPYC), summing to 25 s.", "BoltzTraP2, band interpolation and Boltzmann transport, 3 runs (6 atoms, 6 bands): from 8 s (164 irreducible k-points) to 10 s (371 irreducible k-points) on 4 vCPUs (AMD EPYC), summing to 28 s.", "Together these used 10 vCPU-minutes."]}}